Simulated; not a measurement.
{"formula": "Cs3Sr2PbBr9", "space_group": "P-3m1", "property": "relaxed structure and formation energy", "method": {"name": "r²SCAN+rVV10", "program": "dft"}, "notes": ["A learned potential took the relaxation's first steps, and DFT finished it. No distortion of lower symmetry was looked for, except any that an order of spins or orbitals brings, so the crystal may be unstable against one.", "The values with spin–orbit coupling rest on a further run, with no atom moved. All the others leave it out. In our tests on four compounds of Pb, formation energies lay 0.12 eV per atom below measured enthalpies on average without the coupling, and 0.03 below with it.", "The hull is built from a list of measured and predicted phases of these elements, in the same method. Most of those were relaxed by a learned potential and then loosely by DFT, which in a few left the potential's cell as it was.", "Without spin–orbit coupling, which lowers free atoms of Tl, Pb, Bi and Po, the cohesive energy is too high.", "A label such as Cs1 counts that element's sites, in the structure's order.", "The formation energy is relative to bcc Cs, fcc Sr (ferromagnetic in r²SCAN+rVV10, unlike the real metal; the moments lower that metal by about 8 meV per Sr atom), fcc Pb and solid Br₂.", "Our list of phases has no other structure of this formula, so none was compared.", "Without spin–orbit coupling, the gap in r²SCAN+rVV10 of a halide of Tl or Pb is typically about 10% too narrow.", "With spin–orbit coupling a gap in r²SCAN+rVV10 is usually too narrow, so it needn't be nearer the real one than the gap without."], "structure": {"cell": {"a": 8.356, "c": 10.234}, "sites": [["Cs", "1a", 0, 0, 0], ["Cs", "2d", "1/3", "2/3", 0.3385], ["Sr", "2d", "1/3", "2/3", 0.8341], ["Pb", "1b", 0, 0, 0.5], ["Br", "3e", 0.5, 0, 0], ["Br", "6i", 0.1669, 0.8331, 0.666]], "relaxed_in": "r²SCAN+rVV10", "before_relaxation": {"source": "a calculated one from the Alexandria database", "space_group": "P-3m1", "cell": {"a": 8.508, "c": 10.435}, "sites": [["Cs", "1a", 0, 0, 0], ["Cs", "2d", "1/3", "2/3", 0.3414], ["Sr", "2d", "1/3", "2/3", 0.8348], ["Pb", "1b", 0, 0, 0.5], ["Br", "3e", 0.5, 0, 0], ["Br", "6i", 0.167, 0.833, 0.6655]]}}, "values": {"formation_energy_eV_per_atom": -1.984, "energy_above_hull_meV_per_atom": 48, "cohesive_energy_eV_per_atom": 3.49, "band_gap_eV": 4.41, "gap_is_direct": false, "least_direct_gap_eV": 4.49, "density_g_per_cm3": 4.03, "volume_Å3_per_atom": 41.25, "magnetic_order": "none", "formation_energy_with_spin_orbit_eV_per_atom": -1.962, "band_gap_with_spin_orbit_eV": 3.67, "least_direct_gap_with_spin_orbit_eV": 3.73, "dimensions_of_bonding": 3, "is_polar": false, "nearest_neighbours_Å": {"Pb–Br": 2.95, "Sr–Br": 2.95, "Cs–Br": 4.13}, "neighbours": {"Cs1": "12 Br (6 at 4.18 and 6 at 4.19 Å) [CsBr₁₂ cuboctahedron]", "Cs2": "12 Br (3 at 4.13, 6 at 4.18 and 3 at 4.22 Å) [CsBr₁₂ cuboctahedron]", "Sr": "6 Br (3 at 2.95 and 3 at 2.96 Å) [SrBr₆ octahedron]", "Pb": "6 Br at 2.95 Å [PbBr₆ octahedron]", "Br1": "2 Sr at 2.95 Å (180° apart) and 4 Cs (2 at 4.18 and 2 at 4.22 Å)", "Br2": "1 Pb at 2.95 Å, 1 Sr at 2.96 Å and 4 Cs (1 at 4.13, 2 at 4.18 and 1 at 4.19 Å)"}, "lowest_mixture_of_other_formulas": [{"formula": "CsSr2Br5", "space_group": "P2_1/c", "share_of_atoms": 0.533, "formation_energy_eV_per_atom": -2.363, "structure_is_by_analogy": true}, {"formula": "Cs4PbBr6", "space_group": "R-3c", "share_of_atoms": 0.244, "formation_energy_eV_per_atom": -1.802, "structure_is_from": "the Materials Project"}, {"formula": "CsPbBr3", "space_group": "Pnma", "share_of_atoms": 0.222, "formation_energy_eV_per_atom": -1.491, "structure_is_from": "the Materials Project"}], "energy_above_that_mixture_meV_per_atom": 48}, "notes_on_the_results": {"notes": ["Through its 6 Br, Sr shares corners with 3 Sr (Sr–Br–Sr 180°) and 3 Pb. Through its 6 Br, Pb shares corners with 6 Sr. That count leaves out Cs.", "No moments survive from a start with parallel spins.", "The band gap is indirect, from H to A. The least direct gap lies at A."], "on_the_method": {"known_error": "On compounds with a large volume per atom in our tests, it missed measured formation enthalpies by 0.06 eV per atom and volumes by 1.7% on average. Its competing phases and elements may have used any of our builds. Put on one zero, their energies agreed within 0.13 meV per atom in nine of ten, but about one magnetic run in fifty ended in another state."}}, "run_times": {"relaxation_and_ground_state": ["The learned potential PET-MAD, first guess at the structure, which DFT may not use (15 atoms): 9 s on 4 vCPUs (AMD EPYC).", "r²SCAN+rVV10 single point, 2 runs (15 atoms, 18 k-points): 14 s and 26 s (spin-polarised) on 4 vCPUs.", "r²SCAN+rVV10 relaxation, 2 runs (15 atoms): 11 s (100 k-points, 2 steps) and 14 s (18 k-points, 6 steps) on 16 vCPUs.", "r²SCAN+rVV10 single point with band energies, 2 runs (15 atoms, 18 k-points): 10 s (bands at 25 k-points) and 20 s (bands at 35 k-points) on 16 vCPUs (Intel Xeon).", "r²SCAN+rVV10+SOC single point with band energies, 2 runs (15 atoms, 18 k-points): 17 s (with a search for the band edges over many further k-points) and 39 s (bands at 9 k-points) on 16 vCPUs (Intel Xeon).", "Together these used 33 vCPU-minutes."]}}